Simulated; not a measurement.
{"formula": "AgCuZnSiTe4", "space_group": "I-4", "property": "Seebeck coefficient against doping and temperature", "of": {"carriers": "holes"}, "method": {"name": "Boltzmann equation at a constant relaxation time, on r²SCAN's bands with spin–orbit coupling and without rVV10", "program": "The DFT code and BoltzTraP2 26.3.1", "known_error": "In our tests on 18 doped crystals with gaps under 1 eV in r²SCAN, it missed 76 measured coefficients by 24 μV/K in the median, and nine in ten by under 100."}, "notes": ["BoltzTraP2 interpolated the bands from 243 k-points that symmetry leaves distinct, and misses further points near the edges by about 1 meV.", "The undoped values hang on the gap, and the coefficient above all on the assumption that electrons and holes have the same relaxation time. At 300 K they hold only for a perfect crystal, since a real one's defects can outnumber so few carriers.", "Each mass is that of one parabolic band with as many holes and the same conductivity or Seebeck coefficient. Those are of the holes alone, and count the undoped crystal's own among them.", "The values without an axis are for grains of all orientations side by side.", "While one sign of carrier conducts, the coefficient depends on how the relaxation time changes with energy, and not on its length. The second set of values has scattering in proportion to the density of states, which in doped crystals missed measurements by more, nearly always falling short, and sometimes had the wrong sign.", "Doping only moves the Fermi level in the static crystal's bands, which is crude at 10²¹ per cm³. Phonon drag and polarons are left out, and whether the crystal can be so doped or so heated isn't calculated.", "The remaining notes are on the crystal's structure and ground state.", "The ground state's two gaps alone don't show whether spin–orbit coupling has inverted the bands.", "r²SCAN+rVV10 puts Cu's and Ag's filled d levels too high, so such a compound's gap is typically 0.6 to 1.1 eV too narrow, and can close.", "With spin–orbit coupling a gap in r²SCAN+rVV10 is usually too narrow, unless the bands are inverted, so it needn't be nearer the real one than the gap without."], "caution": "Some of these results are doubtful; see the notes after them.", "structure": {"cell": {"a": 6.038, "c": 12.176}, "sites": [["Ag", "2a", 0, 0, 0], ["Cu", "2b", 0, 0, 0.5], ["Zn", "2c", 0, 0.5, 0.25], ["Si", "2d", 0, 0.5, 0.75], ["Te", "8g", 0.228, 0.2461, 0.6266]], "relaxed_in": "r²SCAN+rVV10", "starting_structure": "a calculated one from the Open Quantum Materials Database"}, "values": {"net_doping_per_cm3": [1e+18, 1e+19, 1e+20, 1e+21], "seebeck_coefficient_microvolt_per_K": {"300 K": [356, 199, 102, 39], "600 K": [73, 321, 176, 78], "900 K": [-87, 144, 233, 110]}, "seebeck_coefficient_with_scattering_by_density_of_states_microvolt_per_K": {"300 K": [230, 74, 47, -3], "600 K": [-54, 173, 83, 3], "900 K": [-138, -11, 113, 20]}, "seebeck_coefficient_by_axis_microvolt_per_K": {"a": {"300 K": [343, 189, 102, 41], "600 K": [54, 316, 177, 82], "900 K": [-108, 126, 235, 115]}, "c": {"300 K": [396, 225, 101, 34], "600 K": [119, 332, 174, 67], "900 K": [-31, 185, 228, 97]}}, "conductivity_over_relaxation_time_1e18_per_ohm_m_s": {"300 K": [0.073, 0.61, 5.0, 40], "600 K": [0.13, 0.54, 4.8, 38], "900 K": [0.79, 0.84, 4.5, 36]}, "conductivity_over_relaxation_time_by_axis_1e18_per_ohm_m_s": {"a": {"300 K": [0.082, 0.65, 5.0, 41], "600 K": [0.14, 0.55, 4.9, 40], "900 K": [0.86, 0.88, 4.6, 38]}, "c": {"300 K": [0.055, 0.53, 5.0, 37], "600 K": [0.12, 0.5, 4.7, 35], "900 K": [0.66, 0.75, 4.3, 32]}}, "undoped_seebeck_coefficient_microvolt_per_K": {"300 K": -264, "600 K": -165, "900 K": -113}, "undoped_seebeck_coefficient_with_scattering_by_density_of_states_microvolt_per_K": {"300 K": -332, "600 K": -191, "900 K": -149}, "undoped_seebeck_coefficient_by_axis_microvolt_per_K": {"a": {"300 K": -254, "600 K": -181, "900 K": -134}, "c": {"300 K": -290, "600 K": -123, "900 K": -59}}, "undoped_conductivity_over_relaxation_time_1e18_per_ohm_m_s": {"300 K": 0.0018, "600 K": 0.14, "900 K": 0.82}, "undoped_conductivity_over_relaxation_time_by_axis_1e18_per_ohm_m_s": {"a": {"300 K": 0.002, "600 K": 0.15, "900 K": 0.89}, "c": {"300 K": 0.0015, "600 K": 0.12, "900 K": 0.67}}, "undoped_carriers_of_each_sign_per_cm3": {"300 K": 7800000000000000.0, "600 K": 8.1e+17, "900 K": 5.6e+18}, "fermi_level_below_the_valence_band_top_eV": {"300 K": [-0.03, 0.04, 0.15, 0.41], "600 K": [-0.14, -0.03, 0.12, 0.39], "900 K": [-0.17, -0.11, 0.07, 0.36]}, "conductivity_mass_in_electron_masses": {"300 K": [0.39, 0.46, 0.57, 0.71], "600 K": [0.52, 0.54, 0.58, 0.73], "900 K": [0.6, 0.6, 0.63, 0.78]}, "seebeck_mass_in_electron_masses": {"300 K": [0.34, 0.44, 0.79, 1.3], "600 K": [0.64, 0.68, 0.84, 1.3], "900 K": [0.85, 0.86, 0.95, 1.3]}, "highest_power_factor_over_relaxation_time_1e10_W_per_m_K2_s": {"300 K": 6.0, "600 K": 23, "900 K": 44}, "doping_at_that_power_factor_per_cm3": {"300 K": 1e+21, "600 K": 1e+21, "900 K": 1e+21}, "seebeck_coefficient_at_that_power_factor_microvolt_per_K": {"300 K": 39, "600 K": 78, "900 K": 110}, "with_a_coefficient_of_at_least_100_microvolt_per_K": {"highest_power_factor_over_relaxation_time_1e10_W_per_m_K2_s": {"300 K": 5.1, "600 K": 19}, "doping_at_that_power_factor_per_cm3": {"300 K": 1e+20, "600 K": 4e+20}, "seebeck_coefficient_at_that_power_factor_microvolt_per_K": {"300 K": 102, "600 K": 101}}, "gap_of_these_bands_eV": 0.31}, "ground_state": {"method": "r²SCAN+rVV10", "program": "dft", "energy_above_hull_meV_per_atom": 28, "magnetic_order": "none"}, "notes_on_the_results": {"notes": ["The undoped crystal's own electrons and holes change the coefficient by 10 μV/K or more up to 10¹⁹ per cm³ at 600 K and up to 10¹⁹ at 900 K, and the second set's often at heavier doping and lower temperature too. Those values, of which some even have their sign reversed, hang on the gap, and on giving electrons and holes the same relaxation time. r²SCAN usually makes a gap too narrow. HSE06 gives these bands a gap of 0.79 eV.", "The bands have a gap of 0.31 eV, against a gap of 0.48 eV without spin–orbit coupling.", "Within 0.3 eV of their top, the valence bands have maxima at Γ (one valley) and at Γ (one valley, 0.13 eV lower).", "The highest power factor is sought among the dopings of 10¹⁷ to 10²¹ per cm³ that give the coefficient the carriers' own sign, and leave the Fermi level within 0.5 eV of the gap. At 300, 600 and 900 K it is still rising at one of those limits. At 300 and 600 K its coefficient is under 100 μV/K in size, so the carriers' own conduction of heat would leave a poor thermoelectric."]}, "run_times": {"this_property": ["r²SCAN single point, 2 runs (8 atoms): 7 s (4×4×4 k-mesh) and 31 s (200 k-points) on 4 vCPUs (Intel Xeon).", "r²SCAN single point with band energies, 2 runs (8 atoms, 5×5×5 k-mesh): 6 s (bands at 3 k-points) and 46 s (bands at 97 k-points) on 4 vCPUs.", "r²SCAN+SOC single point with band energies, 4 runs (8 atoms, 75 k-points): from 17 s (bands at 20 k-points) to 65 s (bands at 113 k-points) on 16 vCPUs (AMD EPYC), summing to 2.5 min.", "BoltzTraP2, band interpolation and Boltzmann transport (8 atoms, 10 bands, 243 irreducible k-points): 12 s on 4 vCPUs (AMD EPYC).", "BoltzTraP2, band interpolation and search for valleys (8 atoms, 10 bands, 243 irreducible k-points): 10 s on 4 vCPUs (AMD EPYC).", "Together these used 47 vCPU-minutes."]}}